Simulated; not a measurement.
{"formula": "CaZn2GaGe", "space_group": "Imm2", "property": "orbital make-up of the electronic states", "method": {"name": "r²SCAN, with Löwdin's projections of the states", "program": "our DFT code", "known_error": "In our tests on 61 crystals, our DFT code and VASP agreed within 0.05 eV on a centre and 1 point on a share nine times in ten, but another choice of orbitals often changes a share by 10 to 60% of itself, and typically moves a centre by 0.1 eV, or by 0.3 for an early metal's d and 0.7 for a metal's p."}, "notes": ["Our DFT code projects the states on free atoms' orbitals, made orthogonal by Löwdin's method, and our own script averages over energy, so counts and shares are approximate.", "A shell's centre is the mean energy of the middle 80% of its filled states, over all its element's atoms, and its marks are the means around their 10% and 90% points. Its count includes its share of the bonds, so a formally empty shell has one too.", "In our tests against measurement (in arXiv:1505.05245 and arXiv:2007.11150), r²SCAN put the d states of Zn and Cd 1.6 to 3.2 eV too high.", "Energies are from the Fermi level, and states are counted down to −17 eV. A shell may have gaps between its marks, so its centre is a mean and needn't be a level. Weight in a distant band can pull a mark far out, and the centre too.", "Densities of states are of both spins, and are converged to about 5%, except beside narrow peaks and in dips. Those at the Fermi level are averaged over about 0.1 eV, so beside a steep edge they take in its tail.", "The rest of the states lies in shells that aren't named, such as most elements' outer s, or in no orbital, as between the atoms. Most metals' empty p shells aren't projected on, so their neighbours' counts and shares take in part of that weight.", "The empty d shell of Ca is projected on for the shares, and not for the counts.", "The d shell of Ca is wide enough to take in part of the neighbours' states, so its weight at the Fermi level can be too high."], "values": {"filled_shells": {"Zn 3d": {"electrons_per_atom": 10.0, "centre_eV": -7.87, "lower_mark_eV": -8.3, "upper_mark_eV": -7.4}, "Ga 4s": {"electrons_per_atom": 1.4, "centre_eV": -6.74, "lower_mark_eV": -10.7, "upper_mark_eV": -2.0}, "Ga 4p": {"electrons_per_atom": 2.9, "centre_eV": -3.79, "lower_mark_eV": -8.8, "upper_mark_eV": -1.1}, "Ge 4s": {"electrons_per_atom": 1.5, "centre_eV": -9.01, "lower_mark_eV": -11.0, "upper_mark_eV": -3.9}, "Ge 4p": {"electrons_per_atom": 3.7, "centre_eV": -3.23, "lower_mark_eV": -7.0, "upper_mark_eV": -1.1}}, "states_at_the_fermi_level_per_eV_per_atom": 0.18, "mean_states_per_eV_per_atom_in_ranges_from_the_fermi_level": {"−1.5 to 0 eV": 0.27, "−0.3 to 0 eV": 0.21, "0 to 0.3 eV": 0.16, "0 to 1.5 eV": 0.31}, "shares_at_the_fermi_level_percent": {"Ca 3d": 23, "Ga 4p": 21, "Ge 4p": 19, "Ga 4s": 5, "Zn 3d": 2, "Ge 4s": 2, "the rest": 28}, "states_at_the_fermi_level_per_eV_per_atom_of_its_element": {"Ca 3d": 0.21, "Zn 3d": 0.008, "Ga 4s": 0.049, "Ga 4p": 0.19, "Ge 4s": 0.014, "Ge 4p": 0.17}}, "structure": {"cell": {"a": 4.1, "b": 4.186, "c": 10.942}, "sites": [["Ca", "2a", 0, 0, 0], ["Zn", "2a", 0, 0, 0.3839], ["Zn", "2b", 0, 0.5, 0.75], ["Ga", "2b", 0, 0.5, 0.2545], ["Ge", "2a", 0, 0, 0.6076]], "relaxed_in": "r²SCAN", "starting_structure": "a calculated one from the Alexandria database"}, "ground_state": {"method": "r²SCAN", "program": "our DFT code", "energy_above_hull_meV_per_atom": 13, "magnetic_order": "none"}, "notes_on_the_results": {"notes": ["Within 1.5 eV of the Fermi level the density of states, per eV and atom and averaged over about 0.1 eV, is highest (0.50) at +1.40 eV. Within 1.5 eV of the Fermi level it is lowest (0.16) at +0.20 eV."]}, "run_times": {"this_property": ["Our DFT code, r²SCAN single point with density of states, 2 runs (5 atoms, 9×9×9 k-mesh, 17×17×17 k-mesh for the density of states): 23 to 24 s each on 16 vCPUs (AMD EPYC).", "Of these, the runs added for the analysis of the shells (methods run: r²SCAN) used 6.4 vCPU-minutes.", "Of these, the runs added for the analysis of the Fermi level (methods run: r²SCAN) used 6.1 vCPU-minutes.", "A calculation may also rest on runs that weren't added for it."]}}